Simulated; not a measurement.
{"formula": "K3CuNi2F9", "space_group": "C2/m", "property": "band gap", "method": {"name": "HSE06, without phonons or spin–orbit coupling", "program": "dft", "known_error": "In our tests on 44 magnetic insulators of 3d metals, HSE06 missed the measured gap, mostly an edge of absorption, by 0.7 eV on average, and was usually too wide."}, "notes": ["Whether the gap is direct is judged in the zone of the magnetic cell, which is twice as large as the crystal's primitive cell and folds its bands.", "Excitations within a partly filled d shell can absorb light far below this gap.", "The remaining notes are on the crystal's structure and ground state.", "r²SCAN+U can choose the wrong magnetic order, or give one to a crystal that really has none."], "values": {"band_gap_eV": 4.31, "gap_type": "indirect", "least_direct_gap_eV": 4.38, "sizes_of_the_largest_moments_within_atomic_spheres_μB": {"Ni": 1.74, "Cu": 0.82}}, "structure": {"cell": {"a": 9.994, "b": 5.598, "c": 6.969, "beta": 92.36}, "sites": [["K", "2a", 0, 0, 0], ["K", "4i", 0.3298, 0, 0.6675], ["Cu", "2c", 0, 0, 0.5], ["Ni", "4i", 0.3374, 0, 0.1657], ["F", "2b", 0, 0.5, 0], ["F", "4e", 0.25, 0.25, 0], ["F", "4i", 0.1829, 0, 0.3306], ["F", "8j", 0.0748, 0.2446, 0.6677]], "relaxed_in": "r²SCAN+U (U = 2.4 eV on Ni)", "starting_structure": "a calculated one from the Alexandria database"}, "ground_state": {"method": "r²SCAN+U", "program": "dft", "energy_above_hull_meV_per_atom": 11, "band_gap_eV": 1.19, "magnetic_order": "antiferromagnetic"}, "notes_on_the_results": {"notes": ["The remaining notes are on the crystal's structure and ground state.", "The crystal's relaxation began in space group P-3m1 with 15 atoms in the primitive cell, and didn't keep that symmetry."]}, "run_times": {"this_property": ["HSE06 single point with band energies (30 atoms, 18 k-points, bands at 6 k-points, spin-polarised): 43 s on 16 vCPUs (Intel Xeon)."]}}